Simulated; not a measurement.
{"formula": "W3O7F", "space_group": "Cmmm", "property": "Bader charges", "method": {"name": "r²SCAN+U (U = 3 eV on W), with Bader's analysis of the density", "program": "our DFT code", "known_error": "In our tests on over 100 crystals, our DFT code's and VASP's mean charges of an element differed by 0.01 e in the median, and by about 0.3 e at most, in perchlorates, where our DFT code's match a calculation with all the electrons."}, "notes": ["Sites are numbered by element in the order of the structure's list, and are given only where an element's atoms differ by 0.05 e or more.", "A Bader charge is not an oxidation state: in a salt it's usually smaller, and in an alloy it also counts how the atoms share the space.", "Our own script averages the atoms' charges, and gives any maximum of the density on a bond between two like atoms of a non-metal or metalloid to those atoms.", "Electrons between the atoms, as in an electride, count as an atom's unless the density has a maximum there.", "The values leave out spin–orbit coupling.", "The remaining notes are on the crystal's structure and ground state.", "The magnetic orders were compared without spin–orbit coupling, which is strong on W, and can change which is lowest.", "r²SCAN+U can choose the wrong magnetic order, or give one to a crystal that really has none.", "A U can give moments to a compound with one d electron that really has none, as it does the metal SrVO₃, and VO₂, whose ions really pair."], "caution": "The crystal's structure or ground state is in some doubt; see the notes after the results.", "structure": {"cell": {"a": 6.247, "b": 10.881, "c": 3.794}, "sites": [["W", "2a", 0, 0, 0], ["W", "4i", 0, 0.3036, 0], ["O", "2d", 0, 0, 0.5], ["O", "4j", 0, 0.3084, 0.5], ["O", "8p", 0.1893, 0.1503, 0], ["F", "2b", 0.5, 0, 0]], "relaxed_in": "r²SCAN+U (U = 3 eV on W)", "starting_structure": "a calculated one from the Materials Project"}, "values": {"mean_charges_e": {"W": 2.94, "O": -1.15, "F": -0.75}, "charges_of_unlike_sites_e": {"W1": 2.79, "W2": 3.01, "O1": -1.14, "O2": -1.1, "O3": -1.18}, "mean_basin_volumes_Å3": {"W": 9.6, "O": 12.4, "F": 13.1}}, "ground_state": {"method": "r²SCAN+U", "program": "our DFT code", "energy_above_hull_meV_per_atom": 11, "magnetic_order": "antiferromagnetic", "kind_of_order_is_decided_in_this_method": false}, "notes_on_the_results": {"notes": ["The remaining notes are on the crystal's structure and ground state.", "The magnetic order is undecided, since the lowest states are too close to rank with confidence.", "A U works against bonds between atoms of Mo or W, and favours moments in their place. In this crystal, atoms of Mo or W have moments, and their polyhedra share edges or faces. Not all such neighbours really bond. But if these do, their moments, their couplings and the gap may be false, and a form with shorter bonds may be more stable. An oxide may also seem much more stable than it is: of 36 with such moments, the U lowered the energy above the hull in 28, and by over 100 meV per atom in 11.", "The crystal comes out as a metal with its U, which suits insulators: a U favours moments, and an order of charges or orbitals that would open a gap can be missed."]}, "run_times": {"this_property": ["Our DFT code, r²SCAN+U single point with Bader charges (22 atoms, 352 k-points, spin-polarised): 32 s on 16 vCPUs (AMD EPYC)."]}}